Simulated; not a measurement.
{"material": "amorphous Sc₀.₇Si₀.₃O₁.₆₅ on 4H-SiC", "family": "amorphous insulators on GaN and silicon carbide", "design": {"channel": "4H-SiC", "host": "Sc", "guest": "Si", "share": 0.3, "nitrogen": 0}, "what": "one periodic stack of amorphous Sc₀.₇Si₀.₃O₁.₆₅ and 4H-SiC(0001), with two interfaces", "formula": "Sc28C120H24O78Si132", "method": "Quenched from the melt with the learned potential PET-MAD, and partly relaxed in r²SCAN with the channel's inner planes held. The barriers use this stack's line-up, HSE06 edges for the channel, and dielectric-dependent PBE0 edges for the vibrating glass. The channel is two mirrored halves, whose backs are capped with hydrogen and face each other across a gap.", "check_against_measurements": {"summary": "Barriers for holes were compared with 18 photoemission values from three groups, mostly of simple oxides on GaN. A change of insulator within one group's values was 0.63 eV off, against 1.03 eV for predicting no change, but among the metal oxides alone it was hardly better than predicting no change. Barriers for electrons failed the same check (1.6 eV off, no better than no change), and oxynitrides, the interface's own dipole and the other properties are unchecked.", "properties": {"barrier for holes": {"bar": "missed, with an error in a change of 0.63 eV, where 0.5 was allowed and predicting no change gives 1.03", "least_change_taken_as_resolved": "0.65 eV"}}, "failed": {"barrier for electrons": "an error in a change of 1.63 eV, against a bar of 0.50 and 1.60 for predicting no change"}}, "caveats": ["The hybrid's gaps of these glasses can miss those of real films by about 2 eV either way. Silica's is 9.9 eV against a measured 8.9 (Afanas'ev and Stesmans, 2000), and MgO's barriers on GaN are 2.3 eV for holes and 0.1 for electrons, against a measured 1.2 and 2.8 (Supardan and colleagues, 2019)."], "caution": "Some of these results are doubtful; see the notes after them.", "quench_ps": 13.8, "barriers_ev": {"electrons": 1.788, "holes": 1.917}, "r2scan_gap_at_one_k_point_ev": 2.14, "largest_force_left_ev_angstrom": 0.093, "structure_from_learned_potential": {"lattice_angstrom": [[9.228, 5.328, 0.0], [-9.228, 5.328, 0.0], [0.0, 0.0, 44.274]], "sites_fractional": [["Si", 0.0112, 0.5033, 0.6206], ["Si", 0.1682, 0.8397, 0.6189], ["Si", 0.9964, 0.0019, 0.619], ["Si", 0.1748, 0.3332, 0.6195], ["Si", 0.3337, 0.6702, 0.6178], ["Si", 0.3335, 0.1698, 0.6196], ["Si", 0.5043, 0.5047, 0.618], ["Si", 0.6675, 0.8316, 0.62], ["Si", 0.5014, 0.0006, 0.6174], ["Si", 0.6663, 0.331, 0.6174], ["Si", 0.8327, 0.6665, 0.6202], ["Si", 0.8313, 0.166, 0.6164], ["C", 0.1681, 0.6712, 0.6046], ["C", 0.3361, 0.0044, 0.605], ["C", 0.1671, 0.166, 0.6047], ["C", 0.3347, 0.5022, 0.6048], ["C", 0.5016, 0.8338, 0.6049], ["C", 0.5013, 0.3349, 0.6048], ["C", 0.6698, 0.6684, 0.6041], ["C", 0.8303, 0.9994, 0.6042], ["C", 0.6667, 0.1671, 0.6028], ["C", 0.8381, 0.4997, 0.6069], ["C", 0.9986, 0.8345, 0.6055], ["C", 0.0048, 0.3333, 0.6061], ["Si", 0.1665, 0.6674, 0.562], ["Si", 0.3336, 0.001, 0.5621], ["Si", 0.1666, 0.1664, 0.5621], ["Si", 0.3334, 0.5002, 0.562], ["Si", 0.5005, 0.8332, 0.562], ["Si", 0.5, 0.3334, 0.562], ["Si", 0.6675, 0.6673, 0.562], ["Si", 0.8324, 0.9993, 0.5618], ["Si", 0.6664, 0.1666, 0.561], ["Si", 0.8346, 0.5003, 0.5628], ["Si", 0.9993, 0.8334, 0.5625], ["Si", 0.0013, 0.3335, 0.5624], ["C", 0.1667, 0.5, 0.548], ["C", 0.3333, 0.8333, 0.548], ["C", 0.1667, 1.0, 0.548], ["C", 0.3333, 0.3333, 0.548], ["C", 0.5, 0.6667, 0.548], ["C", 0.5, 0.1667, 0.548], ["C", 0.6667, 0.5, 0.548], ["C", 0.8333, 0.8333, 0.548], ["C", 0.6667, 1.0, 0.548], ["C", 0.8333, 0.3333, 0.548], ["C", 0.0, 0.6667, 0.548], ["C", 0.0, 0.1667, 0.548], ["Si", 0.1667, 0.5, 0.5052], ["Si", 0.3333, 0.8333, 0.5052], ["Si", 0.1667, 1.0, 0.5052], ["Si", 0.3333, 0.3333, 0.5052], ["Si", 0.5, 0.6667, 0.5052], ["Si", 0.5, 0.1667, 0.5052], ["Si", 0.6667, 0.5, 0.5052], ["Si", 0.8333, 0.8333, 0.5052], ["Si", 0.6667, 1.0, 0.5052], ["Si", 0.8333, 0.3333, 0.5052], ["Si", 0.0, 0.6667, 0.5052], ["Si", 0.0, 0.1667, 0.5052], ["C", 0.1667, 0.6667, 0.491], ["C", 0.3333, 0.0, 0.491], ["C", 0.1667, 0.1667, 0.491], ["C", 0.3333, 0.5, 0.491], ["C", 0.5, 0.8333, 0.491], ["C", 0.5, 0.3333, 0.491], ["C", 0.6667, 0.6667, 0.491], ["C", 0.8333, 0.0, 0.491], ["C", 0.6667, 0.1667, 0.491], ["C", 0.8333, 0.5, 0.491], ["C", 0.0, 0.8333, 0.491], ["C", 0.0, 0.3333, 0.491], ["Si", 0.1667, 0.6667, 0.4483], ["Si", 0.3333, 0.0, 0.4483], ["Si", 0.1667, 0.1667, 0.4483], ["Si", 0.3333, 0.5, 0.4483], ["Si", 0.5, 0.8333, 0.4483], ["Si", 0.5, 0.3333, 0.4483], ["Si", 0.6667, 0.6667, 0.4483], ["Si", 0.8333, 0.0, 0.4483], ["Si", 0.6667, 0.1667, 0.4483], ["Si", 0.8333, 0.5, 0.4483], ["Si", 0.0, 0.8333, 0.4483], ["Si", 0.0, 0.3333, 0.4483], ["C", 1.0, 0.5, 0.4343], ["C", 0.1667, 0.8333, 0.4343], ["C", 0.0, 0.0, 0.4343], ["C", 0.1667, 0.3333, 0.4343], ["C", 0.3333, 0.6667, 0.4343], ["C", 0.3333, 0.1667, 0.4343], ["C", 0.5, 0.5, 0.4343], ["C", 0.6667, 0.8333, 0.4343], ["C", 0.5, 1.0, 0.4343], ["C", 0.6667, 0.3333, 0.4343], ["C", 0.8333, 0.6667, 0.4343], ["C", 0.8333, 0.1667, 0.4343], ["Si", 1.0, 0.5, 0.3915], ["Si", 0.1667, 0.8333, 0.3915], ["Si", 0.0, 0.0, 0.3915], ["Si", 0.1667, 0.3333, 0.3915], ["Si", 0.3333, 0.6667, 0.3915], ["Si", 0.3333, 0.1667, 0.3915], ["Si", 0.5, 0.5, 0.3915], ["Si", 0.6667, 0.8333, 0.3915], ["Si", 0.5, 1.0, 0.3915], ["Si", 0.6667, 0.3333, 0.3915], ["Si", 0.8333, 0.6667, 0.3915], ["Si", 0.8333, 0.1667, 0.3915], ["C", 0.1667, 0.6667, 0.3772], ["C", 0.3333, 0.0, 0.3772], ["C", 0.1667, 0.1667, 0.3772], ["C", 0.3333, 0.5, 0.3772], ["C", 0.5, 0.8333, 0.3772], ["C", 0.5, 0.3333, 0.3772], ["C", 0.6667, 0.6667, 0.3772], ["C", 0.8333, 0.0, 0.3772], ["C", 0.6667, 0.1667, 0.3772], ["C", 0.8333, 0.5, 0.3772], ["C", 0.0, 0.8333, 0.3772], ["C", 0.0, 0.3333, 0.3772], ["H", 0.1667, 0.6667, 0.3531], ["H", 0.3333, 0.0, 0.3531], ["H", 0.1667, 0.1667, 0.3531], ["H", 0.3333, 0.5, 0.3531], ["H", 0.5, 0.8333, 0.3531], ["H", 0.5, 0.3333, 0.3531], ["H", 0.6667, 0.6667, 0.3531], ["H", 0.8333, 0.0, 0.3531], ["H", 0.6667, 0.1667, 0.3531], ["H", 0.8333, 0.5, 0.3531], ["H", 0.0, 0.8333, 0.3531], ["H", 0.0, 0.3333, 0.3531], ["Si", 0.0012, 0.5005, 0.9996], ["Si", 0.1657, 0.8321, 1.0], ["Si", 0.9984, 0.0016, 0.9993], ["Si", 0.1653, 0.3322, 0.0001], ["Si", 0.3344, 0.6674, 0.001], ["Si", 0.3306, 0.1657, 0.9983], ["Si", 0.4961, 0.5016, 0.0005], ["Si", 0.6673, 0.8404, 0.0], ["Si", 0.499, 0.0038, 0.9995], ["Si", 0.6632, 0.3311, 0.9985], ["Si", 0.8251, 0.6612, 0.9991], ["Si", 0.8321, 0.1691, 0.9995], ["C", 0.1667, 0.6671, 0.0143], ["C", 0.3312, 0.0009, 0.014], ["C", 0.1659, 0.1659, 0.0138], ["C", 0.3312, 0.4992, 0.0145], ["C", 0.4995, 0.8368, 0.0141], ["C", 0.4971, 0.334, 0.013], ["C", 0.6636, 0.6686, 0.0137], ["C", 0.8342, 0.0027, 0.0143], ["C", 0.6652, 0.1676, 0.014], ["C", 0.8315, 0.4986, 0.013], ["C", 0.9953, 0.8307, 0.0124], ["C", 0.0001, 0.3344, 0.0142], ["Si", 0.1666, 0.6667, 0.0569], ["Si", 0.3331, 0.0005, 0.0566], ["Si", 0.1667, 0.1664, 0.0566], ["Si", 0.3329, 0.4996, 0.0571], ["Si", 0.5002, 0.8345, 0.0568], ["Si", 0.4992, 0.333, 0.0563], ["Si", 0.6663, 0.6671, 0.0568], ["Si", 0.8337, 0.0006, 0.0568], ["Si", 0.6664, 0.1669, 0.0566], ["Si", 0.833, 0.4995, 0.0563], ["Si", 0.9989, 0.8327, 0.0562], ["Si", 0.9999, 0.3335, 0.0567], ["C", 0.1667, 0.5, 0.071], ["C", 0.3333, 0.8333, 0.071], ["C", 0.1667, 1.0, 0.071], ["C", 0.3333, 0.3333, 0.071], ["C", 0.5, 0.6667, 0.071], ["C", 0.5, 0.1667, 0.071], ["C", 0.6667, 0.5, 0.071], ["C", 0.8333, 0.8333, 0.071], ["C", 0.6667, 1.0, 0.071], ["C", 0.8333, 0.3333, 0.071], ["C", 0.0, 0.6667, 0.071], ["C", 0.0, 0.1667, 0.071], ["Si", 0.1667, 0.5, 0.1137], ["Si", 0.3333, 0.8333, 0.1137], ["Si", 0.1667, 1.0, 0.1137], ["Si", 0.3333, 0.3333, 0.1137], ["Si", 0.5, 0.6667, 0.1137], ["Si", 0.5, 0.1667, 0.1137], ["Si", 0.6667, 0.5, 0.1137], ["Si", 0.8333, 0.8333, 0.1137], ["Si", 0.6667, 1.0, 0.1137], ["Si", 0.8333, 0.3333, 0.1137], ["Si", 0.0, 0.6667, 0.1137], ["Si", 0.0, 0.1667, 0.1137], ["C", 0.1667, 0.6667, 0.128], ["C", 0.3333, 0.0, 0.128], ["C", 0.1667, 0.1667, 0.128], ["C", 0.3333, 0.5, 0.128], ["C", 0.5, 0.8333, 0.128], ["C", 0.5, 0.3333, 0.128], ["C", 0.6667, 0.6667, 0.128], ["C", 0.8333, 0.0, 0.128], ["C", 0.6667, 0.1667, 0.128], ["C", 0.8333, 0.5, 0.128], ["C", 0.0, 0.8333, 0.128], ["C", 0.0, 0.3333, 0.128], ["Si", 0.1667, 0.6667, 0.1706], ["Si", 0.3333, 0.0, 0.1706], ["Si", 0.1667, 0.1667, 0.1706], ["Si", 0.3333, 0.5, 0.1706], ["Si", 0.5, 0.8333, 0.1706], ["Si", 0.5, 0.3333, 0.1706], ["Si", 0.6667, 0.6667, 0.1706], ["Si", 0.8333, 0.0, 0.1706], ["Si", 0.6667, 0.1667, 0.1706], ["Si", 0.8333, 0.5, 0.1706], ["Si", 0.0, 0.8333, 0.1706], ["Si", 0.0, 0.3333, 0.1706], ["C", 1.0, 0.5, 0.1847], ["C", 0.1667, 0.8333, 0.1847], ["C", 0.0, 0.0, 0.1847], ["C", 0.1667, 0.3333, 0.1847], ["C", 0.3333, 0.6667, 0.1847], ["C", 0.3333, 0.1667, 0.1847], ["C", 0.5, 0.5, 0.1847], ["C", 0.6667, 0.8333, 0.1847], ["C", 0.5, 1.0, 0.1847], ["C", 0.6667, 0.3333, 0.1847], ["C", 0.8333, 0.6667, 0.1847], ["C", 0.8333, 0.1667, 0.1847], ["Si", 1.0, 0.5, 0.2275], ["Si", 0.1667, 0.8333, 0.2275], ["Si", 0.0, 0.0, 0.2275], ["Si", 0.1667, 0.3333, 0.2275], ["Si", 0.3333, 0.6667, 0.2275], ["Si", 0.3333, 0.1667, 0.2275], ["Si", 0.5, 0.5, 0.2275], ["Si", 0.6667, 0.8333, 0.2275], ["Si", 0.5, 1.0, 0.2275], ["Si", 0.6667, 0.3333, 0.2275], ["Si", 0.8333, 0.6667, 0.2275], ["Si", 0.8333, 0.1667, 0.2275], ["C", 0.1667, 0.6667, 0.2417], ["C", 0.3333, 0.0, 0.2417], ["C", 0.1667, 0.1667, 0.2417], ["C", 0.3333, 0.5, 0.2417], ["C", 0.5, 0.8333, 0.2417], ["C", 0.5, 0.3333, 0.2417], ["C", 0.6667, 0.6667, 0.2417], ["C", 0.8333, 0.0, 0.2417], ["C", 0.6667, 0.1667, 0.2417], ["C", 0.8333, 0.5, 0.2417], ["C", 0.0, 0.8333, 0.2417], ["C", 0.0, 0.3333, 0.2417], ["H", 0.1667, 0.6667, 0.2659], ["H", 0.3333, 0.0, 0.2659], ["H", 0.1667, 0.1667, 0.2659], ["H", 0.3333, 0.5, 0.2659], ["H", 0.5, 0.8333, 0.2659], ["H", 0.5, 0.3333, 0.2659], ["H", 0.6667, 0.6667, 0.2659], ["H", 0.8333, 0.0, 0.2659], ["H", 0.6667, 0.1667, 0.2659], ["H", 0.8333, 0.5, 0.2659], ["H", 0.0, 0.8333, 0.2659], ["H", 0.0, 0.3333, 0.2659], ["O", 0.6438, 0.8625, 0.8279], ["Sc", 0.4948, 0.6662, 0.6862], ["Sc", 0.3538, 0.5271, 0.8087], ["Si", 0.6644, 0.7249, 0.8352], ["Sc", 0.6496, 0.4868, 0.6861], ["O", 0.5225, 0.0176, 0.6545], ["O", 0.1621, 0.7089, 0.6997], ["O", 0.0124, 0.5059, 0.963], ["O", 0.3742, 0.2351, 0.8437], ["O", 0.9859, 0.6575, 0.7942], ["O", 0.192, 0.3266, 0.6573], ["Sc", 0.3362, 0.6811, 0.749], ["O", 0.6414, 0.2652, 0.8367], ["O", 0.8922, 0.3218, 0.8671], ["Si", 0.8256, 0.3325, 0.7181], ["Sc", 0.0816, 0.3239, 0.8701], ["Sc", 0.8323, 0.6423, 0.8942], ["O", 0.1553, 0.1914, 0.705], ["O", 0.8365, 0.1718, 0.9633], ["Si", 0.8163, 0.3829, 0.8458], ["O", 0.7959, 0.774, 0.8603], ["O", 0.4966, 0.514, 0.9619], ["O", 0.8142, 0.3113, 0.754], ["O", 0.0922, 0.16, 0.8982], ["O", 0.3487, 0.7238, 0.8061], ["Sc", 0.8517, 0.8343, 0.6864], ["O", 0.4281, 0.367, 0.7037], ["O", 0.3427, 0.6646, 0.9643], ["O", 0.9095, 0.5337, 0.9113], ["O", 0.1021, 0.7076, 0.8493], ["O", 0.3299, 0.6741, 0.6552], ["Si", 0.4799, 0.1717, 0.8537], ["O", 0.5121, 0.8054, 0.7151], ["Sc", 0.3548, 0.0102, 0.7503], ["O", 0.4803, 0.1188, 0.7872], ["O", 0.6652, 0.8203, 0.6567], ["O", 0.055, 0.896, 0.7027], ["O", 0.0185, 0.8497, 0.9004], ["O", 0.6674, 0.6589, 0.7075], ["O", 0.6839, 0.1657, 0.7049], ["Sc", 0.4994, 0.1765, 0.9346], ["O", 0.4926, 0.0095, 0.9622], ["Si", 0.2894, 0.2738, 0.6816], ["Sc", 0.9617, 0.9893, 0.8751], ["Sc", 0.6863, 0.658, 0.7591], ["O", 0.8642, 0.0077, 0.7113], ["O", 0.4681, 0.9006, 0.7612], ["O", 0.7489, 0.7053, 0.8061], ["Si", 0.673, 0.8648, 0.9266], ["O", 0.1693, 0.4531, 0.834], ["O", 0.6207, 0.4747, 0.9126], ["Si", 0.1899, 0.5963, 0.6806], ["Si", 0.0313, 0.5156, 0.9266], ["O", 0.1964, 0.6386, 0.9167], ["O", 0.5176, 0.5724, 0.8424], ["O", 0.0026, 0.1476, 0.7728], ["Sc", 0.353, 0.8277, 0.936], ["O", 0.7877, 0.449, 0.7064], ["O", 0.6448, 0.3205, 0.9621], ["O", 0.0518, 0.5092, 0.6568], ["O", 0.4486, 0.5775, 0.763], ["Sc", 0.0498, 0.0375, 0.7406], ["Si", 0.6436, 0.5779, 0.9414], ["Sc", 0.2766, 0.4946, 0.9327], ["Sc", 0.9794, 0.1681, 0.936], ["O", 0.7322, 0.8666, 0.7629], ["O", 0.3195, 0.4372, 0.8935], ["O", 0.1787, 0.8585, 0.6549], ["O", 0.511, 0.228, 0.8886], ["O", 0.3386, 0.9939, 0.7054], ["O", 0.6558, 0.3036, 0.6552], ["O", 0.894, 0.7368, 0.7459], ["Sc", 0.3926, 0.3538, 0.7553], ["O", 0.9958, 0.1241, 0.8365], ["O", 0.3291, 0.1842, 0.6566], ["O", 0.8206, 0.66, 0.657], ["O", 0.1817, 0.8165, 0.756], ["O", 0.5066, 0.5075, 0.6545], ["O", 0.5995, 0.4237, 0.7656], ["Sc", 0.5091, 0.9457, 0.8065], ["O", 0.1702, 0.3302, 0.9629], ["O", 0.0082, 0.0124, 0.962], ["O", 0.1523, 0.509, 0.7727], ["O", 0.7903, 0.637, 0.9619], ["Sc", 0.1445, 0.9687, 0.9361], ["O", 0.522, 0.8406, 0.9142], ["Sc", 0.6607, 0.9669, 0.7383], ["O", 0.8105, 0.5316, 0.8538], ["Sc", 0.9796, 0.1779, 0.6849], ["O", 0.2926, 0.3296, 0.7952], ["O", 0.2741, 0.5475, 0.7041], ["O", 0.8159, 0.9941, 0.9106], ["Sc", 0.2114, 0.8877, 0.8711], ["O", 0.6734, 0.8554, 0.9635], ["Sc", 0.8277, 0.9916, 0.7995], ["Si", 0.0254, 0.7794, 0.7687], ["O", 0.3272, 0.1552, 0.9604], ["O", 0.1702, 0.8317, 0.9629], ["O", 0.2578, 0.1322, 0.7547], ["Sc", 0.9792, 0.321, 0.7806], ["O", 0.4122, 0.0002, 0.8469], ["O", 0.8092, 0.1679, 0.6541], ["O", 0.1016, 0.9549, 0.8454], ["O", 0.9683, 0.3346, 0.7066], ["Sc", 0.1349, 0.6078, 0.8142], ["Sc", 0.4658, 0.4079, 0.8761], ["Sc", 0.9454, 0.7445, 0.83], ["O", 0.9762, 0.0106, 0.6551], ["Sc", 0.1683, 0.128, 0.8117], ["O", 0.8821, 0.3958, 0.8115], ["Sc", 0.666, 0.2951, 0.7868], ["Si", 0.187, 0.8719, 0.692], ["O", 0.3132, 0.9732, 0.9126], ["Si", 0.6591, 0.1587, 0.6687], ["O", 0.0374, 0.9233, 0.787], ["O", 0.6851, 0.7181, 0.9193], ["O", 0.0499, 0.3759, 0.9164], ["O", 0.723, 0.0928, 0.791]]}, "structure_after_r2scan": {"lattice_angstrom": [[9.228, 5.328, 0.0], [-9.228, 5.328, 0.0], [0.0, 0.0, 44.274]], "sites_fractional": [["Si", 0.0095, 0.5021, 0.621], ["Si", 0.1666, 0.8393, 0.6193], ["Si", 0.9957, 0.0019, 0.6194], ["Si", 0.1734, 0.3326, 0.6196], ["Si", 0.3325, 0.6697, 0.6181], ["Si", 0.3326, 0.1694, 0.6196], ["Si", 0.503, 0.5041, 0.618], ["Si", 0.6661, 0.8307, 0.6202], ["Si", 0.4997, 0.9992, 0.6175], ["Si", 0.6647, 0.3303, 0.6173], ["Si", 0.8319, 0.6661, 0.6202], ["Si", 0.8304, 0.1658, 0.6168], ["C", 0.1666, 0.6705, 0.605], ["C", 0.3348, 0.0035, 0.6053], ["C", 0.1662, 0.1657, 0.6048], ["C", 0.3335, 0.502, 0.605], ["C", 0.5004, 0.833, 0.605], ["C", 0.5002, 0.3345, 0.6047], ["C", 0.6687, 0.6679, 0.6041], ["C", 0.8296, 0.9994, 0.6045], ["C", 0.6658, 0.1664, 0.603], ["C", 0.837, 0.4988, 0.6071], ["C", 0.998, 0.8345, 0.6057], ["C", 0.0035, 0.3327, 0.6063], ["Si", 0.1661, 0.6673, 0.5623], ["Si", 0.3334, 0.0009, 0.5623], ["Si", 0.1664, 0.1662, 0.5622], ["Si", 0.3332, 0.5002, 0.5622], ["Si", 0.5003, 0.833, 0.5622], ["Si", 0.4998, 0.3333, 0.562], ["Si", 0.6673, 0.6673, 0.5621], ["Si", 0.8322, 0.9992, 0.5621], ["Si", 0.6663, 0.1663, 0.5611], ["Si", 0.8345, 0.5002, 0.5629], ["Si", 0.9991, 0.8334, 0.5627], ["Si", 0.0011, 0.3333, 0.5625], ["C", 0.1667, 0.5, 0.548], ["C", 0.3333, 0.8333, 0.548], ["C", 0.1667, 1.0, 0.548], ["C", 0.3333, 0.3333, 0.548], ["C", 0.5, 0.6667, 0.548], ["C", 0.5, 0.1667, 0.548], ["C", 0.6667, 0.5, 0.548], ["C", 0.8333, 0.8333, 0.548], ["C", 0.6667, 1.0, 0.548], ["C", 0.8333, 0.3333, 0.548], ["C", 0.0, 0.6667, 0.548], ["C", 0.0, 0.1667, 0.548], ["Si", 0.1667, 0.5, 0.5052], ["Si", 0.3333, 0.8333, 0.5052], ["Si", 0.1667, 1.0, 0.5052], ["Si", 0.3333, 0.3333, 0.5052], ["Si", 0.5, 0.6667, 0.5052], ["Si", 0.5, 0.1667, 0.5052], ["Si", 0.6667, 0.5, 0.5052], ["Si", 0.8333, 0.8333, 0.5052], ["Si", 0.6667, 1.0, 0.5052], ["Si", 0.8333, 0.3333, 0.5052], ["Si", 0.0, 0.6667, 0.5052], ["Si", 0.0, 0.1667, 0.5052], ["C", 0.1667, 0.6667, 0.491], ["C", 0.3333, 0.0, 0.491], ["C", 0.1667, 0.1667, 0.491], ["C", 0.3333, 0.5, 0.491], ["C", 0.5, 0.8333, 0.491], ["C", 0.5, 0.3333, 0.491], ["C", 0.6667, 0.6667, 0.491], ["C", 0.8333, 0.0, 0.491], ["C", 0.6667, 0.1667, 0.491], ["C", 0.8333, 0.5, 0.491], ["C", 0.0, 0.8333, 0.491], ["C", 0.0, 0.3333, 0.491], ["Si", 0.1667, 0.6667, 0.4483], ["Si", 0.3333, 0.0, 0.4483], ["Si", 0.1667, 0.1667, 0.4483], ["Si", 0.3333, 0.5, 0.4483], ["Si", 0.5, 0.8333, 0.4483], ["Si", 0.5, 0.3333, 0.4483], ["Si", 0.6667, 0.6667, 0.4483], ["Si", 0.8333, 0.0, 0.4483], ["Si", 0.6667, 0.1667, 0.4483], ["Si", 0.8333, 0.5, 0.4483], ["Si", 0.0, 0.8333, 0.4483], ["Si", 0.0, 0.3333, 0.4483], ["C", 1.0, 0.5, 0.4343], ["C", 0.1667, 0.8333, 0.4343], ["C", 0.0, 0.0, 0.4343], ["C", 0.1667, 0.3333, 0.4343], ["C", 0.3333, 0.6667, 0.4343], ["C", 0.3333, 0.1667, 0.4343], ["C", 0.5, 0.5, 0.4343], ["C", 0.6667, 0.8333, 0.4343], ["C", 0.5, 1.0, 0.4343], ["C", 0.6667, 0.3333, 0.4343], ["C", 0.8333, 0.6667, 0.4343], ["C", 0.8333, 0.1667, 0.4343], ["Si", 1.0, 0.5, 0.3915], ["Si", 0.1667, 0.8333, 0.3915], ["Si", 0.0, 0.0, 0.3915], ["Si", 0.1667, 0.3333, 0.3915], ["Si", 0.3333, 0.6667, 0.3915], ["Si", 0.3333, 0.1667, 0.3915], ["Si", 0.5, 0.5, 0.3915], ["Si", 0.6667, 0.8333, 0.3915], ["Si", 0.5, 1.0, 0.3915], ["Si", 0.6667, 0.3333, 0.3915], ["Si", 0.8333, 0.6667, 0.3915], ["Si", 0.8333, 0.1667, 0.3915], ["C", 0.1667, 0.6667, 0.3772], ["C", 0.3333, 0.0, 0.3772], ["C", 0.1667, 0.1667, 0.3772], ["C", 0.3333, 0.5, 0.3772], ["C", 0.5, 0.8333, 0.3772], ["C", 0.5, 0.3333, 0.3772], ["C", 0.6667, 0.6667, 0.3772], ["C", 0.8333, 0.0, 0.3772], ["C", 0.6667, 0.1667, 0.3772], ["C", 0.8333, 0.5, 0.3772], ["C", 0.0, 0.8333, 0.3772], ["C", 0.0, 0.3333, 0.3772], ["H", 0.1667, 0.6667, 0.3531], ["H", 0.3333, 0.0, 0.3531], ["H", 0.1667, 0.1667, 0.3531], ["H", 0.3333, 0.5, 0.3531], ["H", 0.5, 0.8333, 0.3531], ["H", 0.5, 0.3333, 0.3531], ["H", 0.6667, 0.6667, 0.3531], ["H", 0.8333, 0.0, 0.3531], ["H", 0.6667, 0.1667, 0.3531], ["H", 0.8333, 0.5, 0.3531], ["H", 0.0, 0.8333, 0.3531], ["H", 0.0, 0.3333, 0.3531], ["Si", 0.0027, 0.4984, 0.9996], ["Si", 0.1666, 0.8308, 0.9997], ["Si", 0.9992, 0.9985, 0.0004], ["Si", 0.1664, 0.3303, 0.0008], ["Si", 0.3351, 0.6652, 0.0012], ["Si", 0.3319, 0.1638, 0.9987], ["Si", 0.4975, 0.5, 0.0008], ["Si", 0.6686, 0.839, 0.0001], ["Si", 0.4995, 0.0013, 0.0001], ["Si", 0.6642, 0.3293, 0.9989], ["Si", 0.8263, 0.66, 0.9992], ["Si", 0.8335, 0.1669, 0.0001], ["C", 0.1673, 0.6655, 0.0142], ["C", 0.332, 0.9992, 0.0143], ["C", 0.167, 0.1642, 0.0142], ["C", 0.3325, 0.4978, 0.0147], ["C", 0.5005, 0.8346, 0.0142], ["C", 0.4983, 0.333, 0.0132], ["C", 0.6646, 0.6675, 0.0137], ["C", 0.8346, 0.0006, 0.0147], ["C", 0.6663, 0.166, 0.0142], ["C", 0.833, 0.4974, 0.0128], ["C", 0.9961, 0.8282, 0.0127], ["C", 0.0009, 0.333, 0.0145], ["Si", 0.1667, 0.6665, 0.0567], ["Si", 0.333, 0.0, 0.0566], ["Si", 0.1669, 0.1661, 0.0568], ["Si", 0.3331, 0.4993, 0.0572], ["Si", 0.5002, 0.834, 0.0568], ["Si", 0.4992, 0.3328, 0.0564], ["Si", 0.6664, 0.667, 0.0567], ["Si", 0.8336, 0.0002, 0.0569], ["Si", 0.6666, 0.1665, 0.0566], ["Si", 0.8333, 0.4993, 0.0562], ["Si", 0.9989, 0.832, 0.0563], ["Si", 0.0001, 0.3332, 0.0568], ["C", 0.1667, 0.5, 0.071], ["C", 0.3333, 0.8333, 0.071], ["C", 0.1667, 1.0, 0.071], ["C", 0.3333, 0.3333, 0.071], ["C", 0.5, 0.6667, 0.071], ["C", 0.5, 0.1667, 0.071], ["C", 0.6667, 0.5, 0.071], ["C", 0.8333, 0.8333, 0.071], ["C", 0.6667, 1.0, 0.071], ["C", 0.8333, 0.3333, 0.071], ["C", 0.0, 0.6667, 0.071], ["C", 0.0, 0.1667, 0.071], ["Si", 0.1667, 0.5, 0.1137], ["Si", 0.3333, 0.8333, 0.1137], ["Si", 0.1667, 1.0, 0.1137], ["Si", 0.3333, 0.3333, 0.1137], ["Si", 0.5, 0.6667, 0.1137], ["Si", 0.5, 0.1667, 0.1137], ["Si", 0.6667, 0.5, 0.1137], ["Si", 0.8333, 0.8333, 0.1137], ["Si", 0.6667, 1.0, 0.1137], ["Si", 0.8333, 0.3333, 0.1137], ["Si", 0.0, 0.6667, 0.1137], ["Si", 0.0, 0.1667, 0.1137], ["C", 0.1667, 0.6667, 0.128], ["C", 0.3333, 0.0, 0.128], ["C", 0.1667, 0.1667, 0.128], ["C", 0.3333, 0.5, 0.128], ["C", 0.5, 0.8333, 0.128], ["C", 0.5, 0.3333, 0.128], ["C", 0.6667, 0.6667, 0.128], ["C", 0.8333, 0.0, 0.128], ["C", 0.6667, 0.1667, 0.128], ["C", 0.8333, 0.5, 0.128], ["C", 0.0, 0.8333, 0.128], ["C", 0.0, 0.3333, 0.128], ["Si", 0.1667, 0.6667, 0.1706], ["Si", 0.3333, 0.0, 0.1706], ["Si", 0.1667, 0.1667, 0.1706], ["Si", 0.3333, 0.5, 0.1706], ["Si", 0.5, 0.8333, 0.1706], ["Si", 0.5, 0.3333, 0.1706], ["Si", 0.6667, 0.6667, 0.1706], ["Si", 0.8333, 0.0, 0.1706], ["Si", 0.6667, 0.1667, 0.1706], ["Si", 0.8333, 0.5, 0.1706], ["Si", 0.0, 0.8333, 0.1706], ["Si", 0.0, 0.3333, 0.1706], ["C", 1.0, 0.5, 0.1847], ["C", 0.1667, 0.8333, 0.1847], ["C", 0.0, 0.0, 0.1847], ["C", 0.1667, 0.3333, 0.1847], ["C", 0.3333, 0.6667, 0.1847], ["C", 0.3333, 0.1667, 0.1847], ["C", 0.5, 0.5, 0.1847], ["C", 0.6667, 0.8333, 0.1847], ["C", 0.5, 1.0, 0.1847], ["C", 0.6667, 0.3333, 0.1847], ["C", 0.8333, 0.6667, 0.1847], ["C", 0.8333, 0.1667, 0.1847], ["Si", 1.0, 0.5, 0.2275], ["Si", 0.1667, 0.8333, 0.2275], ["Si", 0.0, 0.0, 0.2275], ["Si", 0.1667, 0.3333, 0.2275], ["Si", 0.3333, 0.6667, 0.2275], ["Si", 0.3333, 0.1667, 0.2275], ["Si", 0.5, 0.5, 0.2275], ["Si", 0.6667, 0.8333, 0.2275], ["Si", 0.5, 1.0, 0.2275], ["Si", 0.6667, 0.3333, 0.2275], ["Si", 0.8333, 0.6667, 0.2275], ["Si", 0.8333, 0.1667, 0.2275], ["C", 0.1667, 0.6667, 0.2417], ["C", 0.3333, 0.0, 0.2417], ["C", 0.1667, 0.1667, 0.2417], ["C", 0.3333, 0.5, 0.2417], ["C", 0.5, 0.8333, 0.2417], ["C", 0.5, 0.3333, 0.2417], ["C", 0.6667, 0.6667, 0.2417], ["C", 0.8333, 0.0, 0.2417], ["C", 0.6667, 0.1667, 0.2417], ["C", 0.8333, 0.5, 0.2417], ["C", 0.0, 0.8333, 0.2417], ["C", 0.0, 0.3333, 0.2417], ["H", 0.1667, 0.6667, 0.2659], ["H", 0.3333, 0.0, 0.2659], ["H", 0.1667, 0.1667, 0.2659], ["H", 0.3333, 0.5, 0.2659], ["H", 0.5, 0.8333, 0.2659], ["H", 0.5, 0.3333, 0.2659], ["H", 0.6667, 0.6667, 0.2659], ["H", 0.8333, 0.0, 0.2659], ["H", 0.6667, 0.1667, 0.2659], ["H", 0.8333, 0.5, 0.2659], ["H", 0.0, 0.8333, 0.2659], ["H", 0.0, 0.3333, 0.2659], ["O", 0.6512, 0.8565, 0.8279], ["Sc", 0.491, 0.6619, 0.6864], ["Sc", 0.3682, 0.528, 0.8102], ["Si", 0.6742, 0.721, 0.836], ["Sc", 0.65, 0.4864, 0.685], ["O", 0.5206, 0.0145, 0.6547], ["O", 0.1599, 0.7081, 0.6998], ["O", 0.0171, 0.4993, 0.963], ["O", 0.383, 0.2251, 0.8441], ["O", 0.9943, 0.6563, 0.7952], ["O", 0.1901, 0.326, 0.6575], ["Sc", 0.3381, 0.6782, 0.751], ["O", 0.6494, 0.2527, 0.8374], ["O", 0.9044, 0.3164, 0.8664], ["Si", 0.8126, 0.325, 0.7188], ["Sc", 0.0973, 0.3268, 0.8692], ["Sc", 0.8385, 0.6294, 0.8947], ["O", 0.1567, 0.1925, 0.7052], ["O", 0.8412, 0.1682, 0.9638], ["Si", 0.8252, 0.3738, 0.8452], ["O", 0.8055, 0.7693, 0.8609], ["O", 0.4976, 0.5116, 0.9619], ["O", 0.7889, 0.3041, 0.7545], ["O", 0.1115, 0.1197, 0.907], ["O", 0.3528, 0.7177, 0.8033], ["Sc", 0.8486, 0.8339, 0.6861], ["O", 0.4275, 0.3694, 0.7035], ["O", 0.3443, 0.6602, 0.9645], ["O", 0.9073, 0.5133, 0.9115], ["O", 0.1066, 0.6946, 0.8497], ["O", 0.3285, 0.6747, 0.6556], ["Si", 0.4886, 0.1617, 0.8548], ["O", 0.511, 0.7969, 0.7162], ["Sc", 0.3593, 0.0095, 0.7504], ["O", 0.481, 0.1123, 0.7889], ["O", 0.6632, 0.819, 0.657], ["O", 0.0496, 0.8915, 0.7041], ["O", 0.0229, 0.831, 0.9], ["O", 0.6679, 0.6558, 0.7074], ["O", 0.6752, 0.162, 0.7047], ["Sc", 0.5025, 0.1689, 0.9357], ["O", 0.4927, 0.0042, 0.9629], ["Si", 0.2896, 0.2755, 0.6812], ["Sc", 0.9761, 0.9816, 0.8776], ["Sc", 0.6872, 0.6462, 0.7581], ["O", 0.8632, 0.0072, 0.7113], ["O", 0.4705, 0.9001, 0.7608], ["O", 0.7546, 0.702, 0.8062], ["Si", 0.6757, 0.8641, 0.9266], ["O", 0.193, 0.4665, 0.8365], ["O", 0.6248, 0.4728, 0.9128], ["Si", 0.1888, 0.5966, 0.6807], ["Si", 0.0347, 0.5032, 0.9266], ["O", 0.1985, 0.6293, 0.9165], ["O", 0.5282, 0.5683, 0.8439], ["O", 0.0036, 0.1444, 0.7729], ["Sc", 0.3508, 0.823, 0.9368], ["O", 0.7879, 0.447, 0.7054], ["O", 0.6455, 0.3167, 0.9625], ["O", 0.0487, 0.5042, 0.6576], ["O", 0.4491, 0.5732, 0.7637], ["Sc", 0.0576, 0.0405, 0.7409], ["Si", 0.6447, 0.5766, 0.9414], ["Sc", 0.2828, 0.4883, 0.9337], ["Sc", 0.984, 0.1596, 0.9378], ["O", 0.735, 0.8546, 0.7609], ["O", 0.3189, 0.4177, 0.8943], ["O", 0.1729, 0.8582, 0.6553], ["O", 0.5206, 0.223, 0.8891], ["O", 0.3337, 0.9928, 0.7055], ["O", 0.6515, 0.3014, 0.6552], ["O", 0.8902, 0.7109, 0.7469], ["Sc", 0.3869, 0.353, 0.7555], ["O", 0.0385, 0.1413, 0.843], ["O", 0.329, 0.1846, 0.6567], ["O", 0.8196, 0.6597, 0.657], ["O", 0.185, 0.8187, 0.757], ["O", 0.5042, 0.506, 0.6545], ["O", 0.5912, 0.4172, 0.7663], ["Sc", 0.5159, 0.9411, 0.806], ["O", 0.1737, 0.3275, 0.9638], ["O", 0.0086, 0.0058, 0.9634], ["O", 0.1483, 0.4995, 0.7723], ["O", 0.7903, 0.6353, 0.9619], ["Sc", 0.1493, 0.9779, 0.9348], ["O", 0.5258, 0.8454, 0.9149], ["Sc", 0.6632, 0.9633, 0.7387], ["O", 0.8159, 0.5204, 0.8536], ["Sc", 0.9787, 0.1781, 0.6856], ["O", 0.2994, 0.3278, 0.7971], ["O", 0.2682, 0.5425, 0.7041], ["O", 0.8227, 0.9909, 0.9107], ["Sc", 0.2171, 0.8743, 0.8719], ["O", 0.6773, 0.8554, 0.9635], ["Sc", 0.831, 0.9701, 0.7965], ["Si", 0.0254, 0.7736, 0.7691], ["O", 0.3314, 0.153, 0.961], ["O", 0.1731, 0.8322, 0.9629], ["O", 0.2621, 0.1317, 0.7556], ["Sc", 0.9683, 0.3121, 0.775], ["O", 0.4205, 0.9907, 0.8479], ["O", 0.8086, 0.1699, 0.6548], ["O", 0.1101, 0.9437, 0.8454], ["O", 0.9581, 0.3192, 0.7127], ["Sc", 0.1386, 0.5979, 0.8134], ["Sc", 0.4721, 0.3989, 0.877], ["Sc", 0.9521, 0.7346, 0.8314], ["O", 0.9764, 0.0109, 0.6556], ["Sc", 0.1854, 0.127, 0.8145], ["O", 0.8885, 0.3865, 0.8107], ["Sc", 0.6582, 0.296, 0.7885], ["Si", 0.1823, 0.87, 0.6923], ["O", 0.3175, 0.9696, 0.9127], ["Si", 0.6552, 0.1572, 0.6684], ["O", 0.0316, 0.919, 0.7858], ["O", 0.681, 0.7142, 0.9192], ["O", 0.057, 0.3647, 0.9166], ["O", 0.7257, 0.0735, 0.7876]]}, "definitions": "The barrier for holes is the channel's valence edge less the insulator's, and that for electrons is the insulator's conduction edge less the channel's. By our own rule, the glass's valence edge passes over one filled level for every 20 anions, which in oxides usually puts it 0.2 to 0.7 eV under the highest, and with nitrogen can put it further. Its conduction edge passes over up to as many empty levels that are spread over fewer than ten atoms.", "notes_on_the_results": {"known_limit": "Against 12 measured cases on GaN and SiC, ten of this method's conduction edges were within about 0.8 eV, as often high as low. MgO's was about 3 eV too low, and that of an oxide of Al and Ti 1.5 eV too high. So a change in the barrier for electrons between insulators was no better than predicting none. "}, "run_times": ["r²SCAN and HSE06 on the channel's crystal (8 atoms): 8 s on 16 vCPUs (Intel Xeon).", "melt, quench and vibrations of the glass with PET-MAD, 6 runs (106 atoms): 912 to 1,011 s each on 4 vCPUs (Intel Xeon).", "r²SCAN relaxation of the glass in the DFT code, 6 runs (106 atoms): 208 to 504 s each on 16 vCPUs (AMD EPYC, Intel Xeon).", "levels of the glass in the DFT code, once with HSE06 and twice with dielectric-dependent PBE0, 6 runs (106 atoms): 251 to 939 s each on 16 vCPUs (AMD EPYC, Intel Xeon).", "melt and quench of the insulator on the channel with PET-MAD, 10 runs (286 atoms): 1,022 to 4,413 s each on 16 vCPUs (AMD EPYC, Intel Xeon).", "r²SCAN relaxation of the stack in the DFT code, 10 runs (382 atoms): 162 to 397 s each on 16 vCPUs (AMD EPYC, Intel Xeon)."]}